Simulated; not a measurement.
{"formula": "La3Ga2Ge4", "space_group": "C2/m", "property": "orbital make-up of the electronic states", "method": {"name": "r²SCAN, with Löwdin's projections of the states", "program": "our DFT code", "known_error": "In our tests on 61 crystals, our DFT code and VASP agreed within 0.05 eV on a centre and 1 point on a share nine times in ten, but another choice of orbitals often changes a share by 10 to 60% of itself, and typically moves a centre by 0.1 eV, or by 0.3 for an early metal's d and 0.7 for a metal's p."}, "notes": ["Our DFT code projects the states on free atoms' orbitals, made orthogonal by Löwdin's method, and our own script averages over energy, so counts and shares are approximate.", "A shell's centre is the mean energy of the middle 80% of its filled states, over all its element's atoms, and its marks are the means around their 10% and 90% points. Its count includes its share of the bonds, so a formally empty shell has one too.", "Energies are from the Fermi level, and states are counted down to −12 eV, or −17 for La 5d, Ga 4s, Ga 4p, Ge 4s and Ge 4p. A shell may have gaps between its marks, so its centre is a mean and needn't be a level. Weight in a distant band can pull a mark far out, and the centre too.", "Densities of states are of both spins, and are converged to about 5%, except beside narrow peaks and in dips. Those at the Fermi level are averaged over about 0.1 eV, so beside a steep edge they take in its tail.", "The rest of the states lies in shells that aren't named, such as most elements' outer s, or in no orbital, as between the atoms. Most metals' empty p shells aren't projected on, so their neighbours' counts and shares take in part of that weight.", "The d shell of La is wide enough to take in part of the neighbours' states, so its weight in the filled states and at the Fermi level can be too high.", "The f shell of La is empty in the free atom, so its count is mixed in from other states, and its weight in the filled states and at the Fermi level depends much on the projection."], "caution": "The crystal's structure or ground state is in some doubt; see the notes after the results.", "values": {"filled_shells": {"La 5d": {"electrons_per_atom": 2.1, "centre_eV": -2.62, "lower_mark_eV": -8.1, "upper_mark_eV": -0.7}, "La 4f": {"electrons_per_atom": 0.2, "centre_eV": -1.65, "lower_mark_eV": -5.3, "upper_mark_eV": -0.1}, "Ga 4s": {"electrons_per_atom": 1.1, "centre_eV": -6.98, "lower_mark_eV": -10.3, "upper_mark_eV": -2.9}, "Ga 4p": {"electrons_per_atom": 2.0, "centre_eV": -3.42, "lower_mark_eV": -9.2, "upper_mark_eV": -1.1}, "Ge 4s": {"electrons_per_atom": 1.3, "centre_eV": -9.17, "lower_mark_eV": -11.1, "upper_mark_eV": -4.5}, "Ge 4p": {"electrons_per_atom": 2.7, "centre_eV": -3.44, "lower_mark_eV": -7.5, "upper_mark_eV": -1.5}}, "states_at_the_fermi_level_per_eV_per_atom": 0.38, "mean_states_per_eV_per_atom_in_ranges_from_the_fermi_level": {"−1.5 to 0 eV": 0.34, "−0.3 to 0 eV": 0.33, "0 to 0.3 eV": 0.42, "0 to 1.5 eV": 0.74}, "shares_at_the_fermi_level_percent": {"La 5d": 36, "Ge 4p": 24, "La 4f": 12, "Ga 4p": 11, "Ge 4s": 9, "Ga 4s": 3, "the rest": 5}, "states_at_the_fermi_level_per_eV_per_atom_of_its_element": {"La 5d": 0.4, "La 4f": 0.13, "Ga 4s": 0.054, "Ga 4p": 0.18, "Ge 4s": 0.078, "Ge 4p": 0.21}}, "structure": {"cell": {"a": 11.678, "b": 4.279, "c": 8.64, "beta": 96.32}, "sites": [["La", "2a", 0, 0, 0], ["La", "4i", 0.3323, 0, 0.3314], ["Ga", "4i", 0.3611, 0, 0.6918], ["Ge", "4i", 0.0323, 0, 0.3637], ["Ge", "4i", 0.2995, 0, 0.964]], "relaxed_in": "r²SCAN", "starting_structure": "a calculated one from the Alexandria database"}, "ground_state": {"method": "r²SCAN", "program": "our DFT code", "energy_above_hull_meV_per_atom": 31, "magnetic_order": "none"}, "notes_on_the_results": {"notes": ["Within 1.5 eV of the Fermi level the density of states, per eV and atom and averaged over about 0.1 eV, is highest (1.45) at the upper end of that range. Within 1.5 eV of the Fermi level it is lowest (0.16) at −0.45 eV.", "The remaining notes are on the crystal's structure and ground state.", "The crystal's relaxation moved far from the starting structure."]}, "run_times": {"this_property": ["Our DFT code, r²SCAN single point with density of states (9 atoms, 324 k-points, 2,048-point k-mesh for the density of states): 83 s on 16 vCPUs (Intel Xeon)."]}}